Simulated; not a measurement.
{"formula": "ThPu2Se3", "space_group": "C2/m", "property": "electric field gradients and quadrupole couplings", "method": {"name": "r²SCAN+rVV10", "program": "dft", "known_error": "In our tests on 74 crystals, none a known magnet or with a U, 83 quadrupole couplings lay typically 10% from the measured ones, but small ones can be far off, and in four salts with nearly degenerate d orbitals Fe's Mössbauer splittings were mostly 1.6 to 3 times too large."}, "notes": ["The gradients are for atoms at rest. Vzz is the tensor's principal value of largest size. A coupling is the size of eQVzz/h, for the isotope's tabulated quadrupole moment Q (Stone, IAEA, INDC(NDS)-0833, 2021). A site's number counts its element's sites in the structure's order.", "Spin–orbit coupling is left out, which can move the gradients at and beside Th and Pu. In our tests it moved some heavy elements' by next to nothing, and Bi's in Bi₂Se₃ by over half.", "We haven't compared a gradient at Th with measurement, so the known error doesn't cover it.", "The gradients are those of the magnetic state, whose order, uneven filling of the orbitals or slight distortion can give a site a gradient or an asymmetry that the structure's symmetry forbids. Where it makes a site's atoms differ, the largest is given. An NQR line leaves out the hyperfine field of that order, which would split it.", "The remaining notes are on the crystal's structure and ground state.", "A partly filled 5f shell has several states in r²SCAN, and a calculation can end in one that is up to 0.1 eV per atom above the lowest, with another gap and another ranking of the magnetic orders. In our tests, r²SCAN's volumes for metals with moments on plutonium ran from 6% too small to 10% too large. An order of the 5f electrons can distort a crystal far more here than it really does: in our tests it strained a cubic one by 3.5%.", "The ground state's moments on plutonium are the spins alone, without the orbital moments that spin–orbit coupling brings. The real moments on plutonium, and their order, may be quite different, and in many such metals they vanish.", "DFT can miss strong correlation in the 5f bands of plutonium, so the real states at the Fermi level may be quite different.", "r²SCAN+rVV10 can give a metal moments that are too large, or that the real one lacks, and can choose the wrong order."], "caution": "Some of these results are doubtful; see the notes after them.", "values": {"sites": {"Th": {"Vzz_1e21_V_per_m2": 3.48, "asymmetry": 0.51, "Vzz_axis": "along b", "isotope": "229Th", "quadrupole_coupling_size_MHz": 262, "highest_NQR_line_MHz": 75.0}, "Pu": {"Vzz_1e21_V_per_m2": null}, "Se1": {"Vzz_1e21_V_per_m2": 0.41, "asymmetry": 0.73}, "Se2": {"Vzz_1e21_V_per_m2": 0.89, "asymmetry": 0.25}}}, "structure": {"cell": {"a": 7.405, "b": 4.062, "c": 10.107, "beta": 92.01}, "sites": [["Th", "2a", 0, 0, 0], ["Pu", "4i", 0.3327, 0, 0.6638], ["Se", "2c", 0, 0, 0.5], ["Se", "4i", 0.333, 0, 0.1723]], "relaxed_in": "r²SCAN+rVV10", "starting_structure": "a guess, made by putting other elements into another crystal's structure, and relaxing or resizing it with learned potentials"}, "ground_state": {"method": "r²SCAN+rVV10", "program": "dft", "energy_above_hull_meV_per_atom": 10, "magnetic_order": "antiferromagnetic"}, "notes_on_the_results": {"notes": ["In 10²¹ V/m², Vzz comes out as −12.3 (asymmetry 0.88) at Pu. That isn't given as a value, since the f shell may be partly filled, and this calculation can't be relied on for which of its orbitals are filled.", "At Se1 and Se2, a coarser mesh of k-points may change the gradient by up to a quarter, or by 0.04 × 10²¹ V/m² where it is small.", "Where the asymmetry is near 1, Vzz's sign and axis say little.", "The remaining notes are on the crystal's structure and ground state.", "The crystal's relaxation began in space group P-3m1 with 6 atoms in the primitive cell, and didn't keep that symmetry.", "The pattern of the opposed spins is in doubt, since the order that was lowest in rougher runs seems to lack a change of structure by which the ground state gained."]}, "run_times": {"this_property": ["r²SCAN+rVV10 single point with electric field gradients, 2 runs (12 atoms, spin-polarised): 29 s (288 k-points) and 1.9 min (630 k-points) on 16 vCPUs."]}}